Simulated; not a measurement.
{"formula": "AgScSe2", "space_group": "P-42_1m", "property": "band gap", "method": {"name": "HSE06, without phonons or spin–orbit coupling, but for the values that name the coupling", "program": "dft", "known_error": "In our tests on 80 compounds of Cu or Ag, HSE06 missed the measured gap by 0.35 eV on average, and was usually too narrow."}, "notes": ["HSE06's band edges were sought on its k-mesh, at points where the ground state's bands lie at or near their edges, and where its own levels pointed to a narrower gap. So a place that symmetry doesn't fix is usually taken from those bands, and is only rough.", "Coordinates of k are in the reciprocal axes of the conventional cell."], "caution": "The crystal's structure or ground state is in some doubt; see the notes after the results.", "structure": {"cell": {"a": 6.585, "c": 4.045}, "sites": [["Ag", "2a", 0, 0, 0], ["Sc", "2c", 0, 0.5, 0.2048], ["Se", "4e", 0.1983, 0.6983, 0.713]], "relaxed_in": "r²SCAN", "starting_structure": "a calculated one from the Alexandria database"}, "values": {"band_gap_eV": 1.37, "gap_type": "indirect, but nearly direct", "valence_top_at": "Γ", "conduction_bottom_at": "near k = (0, 0, 0.04)", "least_direct_gap_eV": 1.39, "least_direct_gap_at": "Γ", "band_gap_with_spin_orbit_eV": 1.37}, "ground_state": {"method": "r²SCAN", "program": "dft", "energy_above_hull_meV_per_atom": 35, "band_gap_eV": 0.8, "magnetic_order": "none"}, "notes_on_the_results": {"notes": ["At their nearest, the two edges' k-points lie 0.06 Å⁻¹ apart.", "Spin–orbit coupling doesn't change the gap in r²SCAN on this structure, and so is taken not to change HSE06's.", "The remaining notes are on the crystal's structure and ground state.", "Another structure of this formula, one from the Materials Project in space group P-3m1, lies 35 meV per atom below the crystal."]}, "run_times": {"this_property": ["HSE06 single point with band energies (8 atoms, 108 k-points, bands at 6 k-points): 20 s on 16 vCPUs (AMD EPYC).", "r²SCAN+SOC single point with band energies (8 atoms, 80 k-points, with a search for the band edges over many further k-points): 13 s on 16 vCPUs (AMD EPYC).", "Together these used 8.8 vCPU-minutes.", "Of these, the runs added for a study of the band edges with spin–orbit coupling (methods run: r²SCAN+SOC) used 3.5 vCPU-minutes.", "A calculation may also rest on runs that weren't added for it."]}}